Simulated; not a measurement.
{"formula": "BiTeI", "space_group": "P6_3mc", "property": "effective masses", "method": {"name": "r²SCAN+rVV10 without spin–orbit coupling or phonons, as the bare bands' conductivity masses, averaged over each edge's carriers at 300 K", "program": "The DFT code and BoltzTraP2 26.3.1", "known_error": "In our tests on two lead chalcogenides, of whose gaps spin–orbit coupling takes much, masses without it were about four times the measured ones or more."}, "notes": ["A carrier's mass is the harmonic mean over directions.", "The distance to the next band is the least at one k-point, among the states within 0.1 eV of the edge.", "Coordinates of k are in the reciprocal axes of the conventional cell.", "The remaining notes are on the crystal's structure and ground state.", "The ground state's two gaps alone don't show whether spin–orbit coupling has inverted the bands.", "Without spin–orbit coupling, the gap in r²SCAN+rVV10 of a compound of Pb, Bi or Po can be far wider than the real one, as it is in PbTe and Bi₂Te₃.", "With spin–orbit coupling a gap in r²SCAN+rVV10 is usually too narrow, unless the bands are inverted, so it needn't be nearer the real one than the gap without."], "caution": "Some of these results are doubtful; see the notes after them.", "values": {"electron_mass_mₑ": 0.39, "electron_masses_by_direction_mₑ": {"in the ab plane": 0.3, "along c": 1.1}, "electron_density_of_states_mass_mₑ": 0.42, "effective_density_of_conduction_states_at_300_K_per_cm3": 6.9e+18, "conduction_bottom_at": "Γ", "distance_to_the_next_conduction_band_eV": 0.15, "hole_mass_mₑ": 0.89, "hole_masses_by_direction_mₑ": {"in the ab plane": 0.88, "along c": 0.9}, "hole_density_of_states_mass_mₑ": 1.9, "effective_density_of_valence_states_at_300_K_per_cm3": 6.6e+19, "valence_top_at": "near k = (0.05, 0.02, 0)", "distance_to_the_next_valence_band_eV": 0.16}, "structure": {"cell": {"a": 4.354, "c": 14.067}, "sites": [["Bi", "2b", "1/3", "2/3", 0], ["Te", "2b", "1/3", "2/3", 0.3788], ["I", "2a", 0, 0, 0.1494]], "relaxed_in": "r²SCAN+rVV10", "starting_structure": "a guess, made by putting other elements into another crystal's structure, and relaxing or resizing it with learned potentials"}, "ground_state": {"method": "r²SCAN+rVV10", "program": "dft", "energy_above_hull_meV_per_atom": 0, "magnetic_order": "none"}, "notes_on_the_results": {"notes": ["Spin–orbit coupling, which is left out, takes much of HSE06's gap, so the real masses may be far from these, and even several times lighter.", "Spin–orbit coupling may invert these bands, which would make these masses false."]}, "run_times": {"this_property": ["r²SCAN+rVV10 single point with band energies, 3 runs (6 atoms, 54 k-points): from 12 s (bands at 1 k-point) to 39 s (bands at 92 k-points) on 4 vCPUs (Intel Xeon), summing to 70 s.", "r²SCAN+rVV10 single point with band energies, 4 runs (6 atoms, 54 k-points): from 9 s (bands at 154 k-points) to 21 s (bands at 320 k-points) on 16 vCPUs (Intel Xeon), summing to 63 s.", "BoltzTraP2, band interpolation and Boltzmann transport (6 atoms, 4 bands, 382 irreducible k-points): 17 s on 4 vCPUs (AMD EPYC).", "Together these used 23 vCPU-minutes."]}}